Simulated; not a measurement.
{"formula": "Li2TlLaBr6", "space_group": "R3", "property": "effective masses", "method": {"name": "r²SCAN+rVV10 without spin–orbit coupling or phonons, as the bare bands' conductivity masses, averaged over each edge's carriers at 300 K", "program": "The DFT code and BoltzTraP2 26.3.1"}, "notes": ["A carrier's mass is the harmonic mean over directions.", "The distance to the next band is the least at one k-point, among the states within 0.1 eV of the edge.", "Spin–orbit coupling on its heavy atoms can change the masses markedly.", "Values are capped at 50 mₑ. A heavier mass is only rough, and the interpolation's noise can make it far too light.", "Coordinates of k are in the reciprocal axes of the conventional cell.", "The remaining notes are on the crystal's structure and ground state.", "Without spin–orbit coupling, the gap in r²SCAN+rVV10 of a halide of Tl or Pb is typically about 10% too narrow.", "With spin–orbit coupling a gap in r²SCAN+rVV10 is usually too narrow, so it needn't be nearer the real one than the gap without."], "caution": "Some of these results are doubtful; see the notes after them.", "structure": {"cell": {"a": 7.306, "c": 19.002}, "sites": [["Li", "3a", 0, 0, 0], ["Li", "3a", 0, 0, 0.4924], ["Tl", "3a", 0, 0, 0.2197], ["La", "3a", 0, 0, 0.6939], ["Br", "9b", 0.004, 0.574, 0.2533], ["Br", "9b", 0.0425, 0.332, 0.0851]], "relaxed_in": "r²SCAN+rVV10", "starting_structure": "a calculated one from the Alexandria database"}, "values": {"electron_mass_mₑ": "over 50", "electron_masses_by_direction_mₑ": {"in the ab plane": "over 50", "along c": "over 50"}, "electron_density_of_states_mass_mₑ": 46, "effective_density_of_conduction_states_at_300_K_per_cm3": 7.7e+21, "conduction_bottom_at": "zone-boundary point k = (0.5, 0, 0.5)", "distance_to_the_next_conduction_band_eV": 0.01, "hole_mass_mₑ": 3.3, "hole_masses_by_direction_mₑ": {"in the ab plane": 2.8, "along c": 4.8}, "hole_density_of_states_mass_mₑ": 6.1, "effective_density_of_valence_states_at_300_K_per_cm3": 3.8e+20, "valence_top_at": "near k = (0.13, 0.03, 1.49)", "distance_to_the_next_valence_band_eV": 0.57}, "ground_state": {"method": "r²SCAN+rVV10", "program": "dft", "energy_above_hull_meV_per_atom": 69, "magnetic_order": "none"}, "notes_on_the_results": {"notes": ["The conduction band comes within 0.02 eV of its bottom at a point near k = (0.13, 0.03, 1.49) too.", "Electrons, whose edge lies at the zone-boundary point k = (0.5, 0, 0.5): 440 mₑ in the ab plane and 460 along c, with a harmonic mean of 450. Their band comes within 0.02 eV of that edge at a point near k = (0.13, 0.03, 1.49), where the gap counts as direct. Their density-of-states mass, with all bands and valleys, is 45.6 mₑ. At the edge's own wavevector, the next band lies 0.06 eV higher. Among the states within 0.1 eV of the edge, that vertical distance falls to about 0.01 eV.", "HSE06 puts the conduction bottom at zone-boundary point k = (0, 0.5, 1), so the electrons' masses may differ from these."], "on_the_method": {"known_error": "We have no test on bands as narrow as its electrons' and holes', whose masses depend strongly on the functional, and whose real carriers often hop as small polarons."}}, "run_times": {"this_property": ["r²SCAN+rVV10 single point with band energies, 5 runs (10 atoms, 50 k-points): from 7 s (bands at 40 k-points) to 35 s (bands at 320 k-points) on 16 vCPUs, summing to 1.7 min.", "r²SCAN+rVV10 single point with band energies (10 atoms, 50 k-points, bands at 1 k-point): 13 s on 4 vCPUs (Intel Xeon).", "BoltzTraP2, band interpolation and Boltzmann transport (10 atoms, 8 bands, 432 irreducible k-points): 8 s on 4 vCPUs (AMD EPYC).", "Together these used 29 vCPU-minutes."]}}